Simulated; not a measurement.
{"formula": "LaRh2Al9", "space_group": "I4_1/amd", "property": "relaxed structure and formation energy", "method": {"name": "r²SCAN", "program": "dft", "known_error": "On alloys and other crystals with few anions or none in our tests, it missed measured formation enthalpies by 0.05 eV per atom and volumes by 1.5% on average. Its competing phases and elements may have used any of our builds. Put on one zero, their energies agreed within 0.13 meV per atom in nine of ten, but about one magnetic run in fifty ended in another state."}, "notes": ["A learned potential took the relaxation's first steps, and DFT finished it. No distortion of lower symmetry was looked for, except any that an order of spins or orbitals brings, so the crystal may be unstable against one.", "The hull is built from a list of measured and predicted phases of these elements, in the same method. Most of those were relaxed by a learned potential and then loosely by DFT, which in a few left the potential's cell as it was.", "In our tests the cohesive energies of 22 transition metals missed by 0.4 eV per atom on average, and a compound carries its elements' errors in proportion.", "The states at the Fermi level are averaged over about 0.1 eV.", "A label such as Al1 counts that element's sites, in the structure's order.", "The formation energy is relative to double hcp La, fcc Rh and fcc Al.", "Our list of phases has no other structure of this formula, so none was compared."], "values": {"formation_energy_eV_per_atom": -0.637, "energy_above_hull_meV_per_atom": 10, "cohesive_energy_eV_per_atom": 4.57, "band_gap_eV": 0.0, "states_at_fermi_level_per_eV_per_atom": 0.38, "unenhanced_sommerfeld_coefficient_mJ_per_K2_per_mol_of_atoms": 0.9, "density_g_per_cm3": 4.87, "volume_Å3_per_atom": 16.7, "magnetic_order": "none", "dimensions_of_bonding": 3, "is_polar": false, "nearest_neighbours_Å": {"Rh–Al": 2.59, "La–Al": 3.35}, "neighbours": {"La": "18 Al (8 at 3.35, 8 at 3.48 and 2 at 3.51 Å) and 4 Rh at 3.75 Å", "Rh": "10 Al (4 at 2.59, 4 at 2.60 and 2 at 2.81 Å) and 2 La at 3.75 Å", "Al1": "4 Rh at 2.81 Å, 8 Al at 2.84 Å and 2 La at 3.51 Å", "Al2": "2 Rh at 2.59 and 2.60 Å, 8 Al at 2.63 to 2.87 Å and 2 La at 3.35 and 3.48 Å"}, "lowest_mixture_of_other_formulas": [{"formula": "LaRh2Al10", "space_group": "Cmcm", "share_of_atoms": 0.828, "formation_energy_eV_per_atom": -0.61, "structure_is_by_analogy": true}, {"formula": "La2Rh3Al9", "space_group": "Cmcm", "share_of_atoms": 0.137, "formation_energy_eV_per_atom": -0.833, "structure_is_from": "the Materials Project"}, {"formula": "Rh2Al5", "space_group": "P6_3/mmc", "share_of_atoms": 0.034, "formation_energy_eV_per_atom": -0.797, "structure_is_from": "the Materials Project"}], "energy_above_that_mixture_meV_per_atom": 10}, "structure": {"origin_choice": 2, "cell": {"a": 10.691, "c": 7.014}, "sites": [["La", "4a", 0, 0.75, 0.125], ["Rh", "8d", 0, 0, 0.5], ["Al", "4b", 0, 0.25, 0.375], ["Al", "32i", 0.1229, 0.0483, 0.1887]], "relaxed_in": "r²SCAN", "before_relaxation": {"source": "a calculated one from the Alexandria database", "space_group": "I4_1/amd", "origin_choice": 2, "cell": {"a": 10.732, "c": 7.075}, "sites": [["La", "4a", 0, 0.75, 0.125], ["Rh", "8d", 0, 0, 0.5], ["Al", "4b", 0, 0.25, 0.375], ["Al", "32i", 0.1222, 0.0482, 0.1869]]}}, "notes_on_the_results": {"notes": ["The relaxed crystal is itself among the listed phases, one from Alexandria.", "No moments survive from a start with parallel spins."]}, "run_times": {"relaxation_and_ground_state": ["The learned potential PET-MAD, first guess at the structure, which DFT may not use (24 atoms): 12 s on 4 vCPUs (AMD EPYC).", "r²SCAN single point, 2 runs (24 atoms): 14 s (96 k-points, light settings) and 25 s (32 k-points, spin-polarised) on 4 vCPUs (AMD EPYC).", "r²SCAN single point, 2 runs (24 atoms): 7 s (96 k-points, spin-polarised, light settings) and 10 s (256 k-points) on 16 vCPUs (AMD EPYC).", "r²SCAN relaxation (24 atoms, 96 k-points, 5 steps): 11 s on 16 vCPUs (AMD EPYC).", "r²SCAN single point with band energies (24 atoms, 108 k-points, bands at 81 k-points): 14 s on 16 vCPUs (AMD EPYC).", "Together these used 15 vCPU-minutes."]}}